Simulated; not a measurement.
{"formula": "La3Pd4Ge4", "space_group": "Immm", "property": "Bader charges", "method": {"name": "r²SCAN, with Bader's analysis of the density", "program": "our DFT code", "known_error": "In our tests on over 100 crystals, our DFT code's and VASP's mean charges of an element differed by 0.01 e in the median, and by about 0.3 e at most, in perchlorates, where our DFT code's match a calculation with all the electrons."}, "notes": ["Sites are numbered by element in the order of the structure's list, and are given only where an element's atoms differ by 0.05 e or more.", "A Bader charge is not an oxidation state: in a salt it's usually smaller, and in an alloy it also counts how the atoms share the space.", "Our own script averages the atoms' charges, and gives any maximum of the density on a bond between two like atoms of a non-metal or metalloid to those atoms.", "Electrons between the atoms, as in an electride, count as an atom's unless the density has a maximum there."], "structure": {"cell": {"a": 4.252, "b": 4.399, "c": 25.158}, "sites": [["La", "2a", 0, 0, 0], ["La", "4j", 0.5, 0, 0.3518], ["Pd", "4i", 0, 0, 0.2495], ["Pd", "4j", 0.5, 0, 0.0975], ["Ge", "4i", 0, 0, 0.45], ["Ge", "4j", 0.5, 0, 0.1971]], "relaxed_in": "r²SCAN", "starting_structure": "a calculated one from the Materials Project"}, "values": {"mean_charges_e": {"La": 1.6, "Pd": -0.78, "Ge": -0.43}, "charges_of_unlike_sites_e": {"Pd1": -0.62, "Pd2": -0.93, "Ge1": -0.71, "Ge2": -0.14}, "mean_basin_volumes_Å3": {"La": 22.2, "Pd": 21.6, "Ge": 20.6}}, "ground_state": {"method": "r²SCAN", "program": "our DFT code", "energy_above_hull_meV_per_atom": 0, "magnetic_order": "none"}, "run_times": {"this_property": ["Our DFT code, r²SCAN single point with Bader charges (11 atoms, 400 k-points): 51 s on 4 vCPUs (AMD EPYC)."]}}